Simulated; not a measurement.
{"formula": "Sr2YbRuO6", "space_group": "P2_1/c", "property": "altermagnetism and spin splitting", "method": {"name": "r²SCAN", "program": "dft", "known_error": "Its classing of a given order agreed with a second analysis for all 137 antiferromagnets in our tests, so it is as sure as the calculated order and structure."}, "notes": ["These values belong to the calculated collinear order, which may well not be the real one, and another order would have others.", "The values leave out spin–orbit coupling.", "The remaining notes are on the crystal's structure and ground state.", "r²SCAN binds trivalent Yb too weakly, by about 0.6 eV for each Yb atom beyond its usual error, and divalent YbCl₂ by 0.4, in our tests against measurement. It also puts Yb's filled 4f levels too high, which narrows the gap of a compound of divalent Yb or closes it.", "Beside the open 4f shell of trivalent Ce, Eu or Yb, the gap in r²SCAN usually opens at the 4f levels, and was 4 to 8 times too narrow in our tests on five oxides.", "With spin–orbit coupling a gap in r²SCAN is usually too narrow, so it needn't be nearer the real one than the gap without.", "The magnetic orders were compared without spin–orbit coupling, which is strong on Ru, and can change which is lowest.", "r²SCAN can choose the wrong magnetic order, or give one to a crystal that really has none."], "caution": "The crystal's structure or ground state is in some doubt; see the notes after the results.", "values": {"is_altermagnet": false, "largest_spin_moment_within_a_sphere_μB": 1.57, "best_other_order_less_best_altermagnet_meV_per_magnetic_atom": -1.1}, "measured": ["Measured: ordered moment 2.1 μB (for Ru, at 2 K, by neutron diffraction, on a powder).", "Measured: ordered moment 2.1 μB (monoclinic ordered double perovskite, for Ru, 2 K, neutron powder diffraction)."], "structure": {"cell": {"a": 5.742, "b": 5.745, "c": 9.918, "beta": 125.07}, "sites": [["Sr", "4e", 0.2569, 0.029, 0.7509], ["Yb", "2a", 0, 0, 0], ["Ru", "2d", 0.5, 0, 0.5], ["O", "4e", 0.1976, 0.0143, 0.2645], ["O", "4e", 0.2673, 0.7052, 0.0342], ["O", "4e", 0.3343, 0.2307, 0.0365]], "relaxed_in": "r²SCAN", "starting_structure": "a calculated one from the Materials Project"}, "ground_state": {"method": "r²SCAN", "program": "dft", "energy_above_hull_meV_per_atom": 0, "magnetic_order": "antiferromagnetic"}, "notes_on_the_results": {"notes": ["In the calculated order, Ru spins are opposed in 2/3 of the Ru–Ru pairs at 5.74 Å and in 1/3 at 8.12 Å. In the calculated order, Yb spins are opposed in 2/3 of the Yb–Yb pairs at 5.74 Å and in 1/3 at 8.12 Å. The real crystal's pattern can be another.", "It isn't an altermagnet, since a translation takes one spin's atoms to the other's, which makes the two spins' bands the same at every k-point. Of the orders that were searched, the best altermagnet lies 1.1 meV per Yb or Ru atom higher.", "The remaining notes are on the crystal's structure and ground state.", "The ground state's band edges weren't searched for again with spin–orbit coupling, so its gap with that may be too wide."]}}